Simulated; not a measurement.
{"formula": "NaMgNpCl6", "space_group": "P-31c", "property": "relaxed structure and formation energy", "method": {"name": "r²SCAN+U (U = 1 eV on Np)", "program": "dft", "known_error": "On 18 oxides and halides of Np and Pu in our tests, each left out of the fit of its elements' energies, it missed measured formation enthalpies by 0.04 eV per atom on average, but, partly against estimated enthalpies, it put some halides 0.05 to 0.27 too low."}, "notes": ["A learned potential took the relaxation's first steps, and DFT finished it. No distortion of lower symmetry was looked for, except any that an order of spins or orbitals brings, so the crystal may be unstable against one.", "The values with spin–orbit coupling rest on a further run, with no atom moved and the spins started along c. All the others leave it out.", "The hull is built from a list of measured and predicted phases of these elements, in the same method. Most of those were relaxed by a learned potential and then loosely by DFT, which in a few left the potential's cell as it was.", "The energies of the metals with a U, and of O₂, F₂ and Cl₂, each have a shift that is fitted to measured formation enthalpies.", "In our tests on halides, partly against estimated enthalpies, the method favoured trivalent Np too much, by up to 0.25 eV per atom, which bears on the energy above the hull.", "The formation energy is relative to bcc Na, hcp Mg, Np's fitted energy and Cl₂'s fitted energy.", "Our list of phases has no other structure of this formula, so none was compared.", "The moments on neptunium are the spins alone, without the orbital moment, which opposes the spin and is usually as large or larger. The real moments on neptunium, and their order, may be quite different, or they may vanish.", "Neptunium has no stable isotope, so this crystal is radioactive.", "The formation energy isn't corrected for spin–orbit coupling.", "In our tests on NpO₂ and PuO₂, the gap in r²SCAN+U was 0.9 to 1.4 eV too narrow (against the measured gaps in McCleskey et al., J. Appl. Phys. 113, 013515, 2013).", "With spin–orbit coupling a gap in r²SCAN+U is usually too narrow, so it needn't be nearer the real one than the gap without.", "r²SCAN+U can choose the wrong magnetic order, or give one to a crystal that really has none."], "caution": "Some of these results are doubtful; see the notes after them.", "values": {"formation_energy_eV_per_atom": -2.224, "energy_above_hull_meV_per_atom": 50, "band_gap_eV": 2.91, "gap_is_direct": false, "least_direct_gap_eV": 2.94, "density_g_per_cm3": 3.41, "volume_Å3_per_atom": 26.87, "magnetic_order": "ferromagnetic", "kind_of_order_is_decided_in_this_method": false, "net_moment_μB_per_formula_unit": 4.0, "band_gap_with_spin_orbit_eV": 2.74, "dimensions_of_bonding": 3, "is_polar": false, "nearest_neighbours_Å": {"Mg–Cl": 2.51, "Np–Cl": 2.76, "Na–Cl": 2.87}, "neighbours": {"Na": "6 Cl at 2.87 Å [NaCl₆ octahedron]", "Mg": "6 Cl at 2.51 Å [MgCl₆ octahedron]", "Np": "6 Cl at 2.76 Å [NpCl₆ octahedron, angles 79 to 96°]", "Cl": "1 Mg at 2.51 Å, 1 Np at 2.76 Å and 1 Na at 2.87 Å"}, "shortest_distances_of_other_pairs_Å": {"Mg–Np": 3.93}, "lowest_mixture_of_other_formulas": [{"formula": "NpCl3", "space_group": "P6_3/m", "share_of_atoms": 0.444, "formation_energy_eV_per_atom": -2.461, "structure_is_from": "the Materials Project"}, {"formula": "MgCl2", "space_group": "R-3m", "share_of_atoms": 0.278, "formation_energy_eV_per_atom": -2.148, "structure_is_from": "the Materials Project"}, {"formula": "Na6MgCl8", "space_group": "Fm-3m", "share_of_atoms": 0.278, "formation_energy_eV_per_atom": -2.103, "structure_is_from": "the Materials Project"}], "energy_above_that_mixture_meV_per_atom": 50}, "structure": {"cell": {"a": 6.811, "c": 12.037}, "sites": [["Na", "2b", 0, 0, 0], ["Mg", "2c", "1/3", "2/3", 0.25], ["Np", "2d", "2/3", "1/3", 0.25], ["Cl", "12i", 0.0282, 0.3642, 0.1313]], "relaxed_in": "r²SCAN+U (U = 1 eV on Np)", "before_relaxation": {"source": "a calculated one from the Alexandria database", "space_group": "P-31c", "cell": {"a": 6.811, "c": 12.437}, "sites": [["Na", "2b", 0, 0, 0], ["Mg", "2c", "1/3", "2/3", 0.25], ["Np", "2d", "2/3", "1/3", 0.25], ["Cl", "12i", 0.0238, 0.3658, 0.1334]]}}, "notes_on_the_results": {"notes": ["The lowest orders that were compared lie within 1 meV per magnetic atom of each other, so in this method the crystal would order only below about 10 K, if at all, unless other pairs of spins couple more strongly.", "Through its 6 Cl, Na shares corners with 6 Mg and 6 Np. Through its 6 Cl, Mg shares edges with 3 Np, and corners with 6 Na. Through its 6 Cl, Np shares edges with 3 Mg, and corners with 6 Na.", "The magnetic order is undecided, since the lowest states are too close to rank with confidence.", "Occupations of the f shells' natural orbitals, out of 1 for each spin, with U = 1 eV on Np: Np, majority 1.00 × 4, 0.05, 0.02 × 2 and minority 0.04, 0.03 × 2, 0.01 × 3, 0.00. These 5f orbitals are found without spin–orbit coupling, which would mix them, so the real states are combinations of them.", "The electrons with a U may settle in several states, and this is the lowest that a search found in this cell.", "The band gap is indirect, from Γ to H. Both edges of the gap belong to the majority spin. The least direct gap within one spin lies at Γ."]}, "run_times": {"relaxation_and_ground_state": ["The learned potential PET-OMat, first guess at the structure, which DFT may not use (18 atoms): 7 s on 4 vCPUs (Intel Xeon).", "r²SCAN+U single point, 7 runs (18 atoms, spin-polarised): from 28 s (12 k-points, light settings) to 88 s (32 k-points) on 4 vCPUs (Intel Xeon), summing to 6.1 min.", "r²SCAN+U single point, 6 runs (spin-polarised): from 9 s (36 atoms, 9 k-points, light settings) to 56 s (18 atoms, 75 k-points) on 16 vCPUs, summing to 2.9 min.", "r²SCAN+U search for the lowest filling of the orbitals, 2 runs (18 atoms, 12 k-points, spin-polarised, light settings): 33 to 35 s each on 4 vCPUs (Intel Xeon).", "r²SCAN+U relaxation (18 atoms, 32 k-points, spin-polarised, 6 steps): 84 s on 16 vCPUs (Intel Xeon).", "r²SCAN+U single point with band energies, 3 runs (18 atoms, spin-polarised): from 29 s (18 k-points, bands at 10 k-points) to 62 s (75 k-points, bands at 10 k-points) on 16 vCPUs (Intel Xeon), summing to 2.2 min.", "r²SCAN+U+SOC single point with band energies, 2 runs (18 atoms, 18 k-points): 3.6 min (bands at 10 k-points) and 12 min (with a search for the band edges over many further k-points) on 16 vCPUs (Intel Xeon).", "Together these used 6.4 vCPU-hours."]}}